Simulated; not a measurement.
{"material": "amorphous InGaZnO₄", "defect": "interstitial Ag", "method": "These results are calculated by density functional theory, in the hybrid HSE06 unless a key names another functional. The film is modelled by 6 periodic cells, with no surface, which were chosen from 8 for a low energy and a wide gap. First the learned potential PET-MAD-S 1.6 quenched them from the melt at about 60 K/ps, with springs to keep hot anions from pairing. r²SCAN then aged each by keeping whichever of over 100 local disturbances lowered it, and r²SCAN+rVV10 relaxed it to zero stress. Plain r²SCAN then relaxed its atoms once more. Each site is a random hollow of a cell. The film only relaxes about the defect, and isn't melted or annealed with it, so an impurity that was there during growth may be bonded otherwise. The search can move the defect by a bond or more, and to another place at each charge. Our plane-wave PAW DFT code relaxed each charge at fixed volume and spin, first in r²SCAN (500 eV) from distorted starts and from the neighbouring charges' structures, and then in HSE06 (450 eV) from the best of those, at the k-point (¼, ¼, ¼), with Γ too for the band edges. Spin–orbit coupling and zero-point motion are left out. Charged cells have Kumagai and Oba's correction, and vertical levels that of Gake et al., both in our own code, with the film's dielectric constants from perturbation theory in r²SCAN, at Γ in one to three of its cells.", "known_error": "In our tests, mostly on vacancies, H and main-group guests in oxides and nitrides, a site's thermodynamic level in HSE06 moved by 0.05 eV in VASP at the same structures (root mean square), by 0.2 in a cell four times as large, and by 0.2 with 60% more starts, which moved a mean of six sites by 0.1. Most hardly moved, and a few by 1 eV or more. Those starts moved HSE06's vertical levels by 0.4 eV, and formation energies in both HSE06 and r²SCAN by 0.2, apart from two sites in Si₃N₄. Where we compared them, HSE06's gaps of such cells lay from about 1.5 eV under measured ones (SiO₂ and AlN) to about 1 over (Nb₂O₅), so whether a level near an edge is in a real film's gap isn't settled.", "check_against_measurements": "In HSE06, eleven vertical levels in amorphous oxides were 0.9 eV from measured absorption, photoemission and detrapping energies (root mean square), which misses our bar of 0.6, though an absorption also has the attraction that these leave out. The error in a change was 1.2 eV, against 2.1 for predicting none. HSE06's thermodynamic levels in two silicate glasses failed against redox potentials in melts: under 80% of pairs were in order, and changes were worse than predicting none. A melt compensates each charge and these cells don't, and the errors follow the defect's charge, by about 1 eV for each unit.", "definitions": "A level is the Fermi level at which two relaxed charges are equal in energy, whatever barrier lies between them. A vertical level keeps the atoms of its first charge, and has no attraction between electron and hole. Each method's edges are its own highest filled and lowest empty levels of the same cell with nothing added. They can be tail states, and they and the film's own traps can lie on the miscoordinated atoms that a fast quench leaves. U is the level at which a charge gains an electron less that at which it loses one. It is given only at sites where every carrier is on or beside the defect, and the spin on the Ag changes in both steps with no bond between anions made or broken, so its mean needn't be the difference of the mean levels. A carrier counts as spread if under about half of it lies in a sphere of 15 atoms' volume. So small a cell can't hold a shallow, hydrogen-like state. A state with no unpaired electron is spin-restricted. Each method has its own state of each charge, which is the lowest that it found, except that one with a spread carrier has to be 0.7 eV lower to count, and one with a carrier trapped elsewhere 0.5 eV. Charges that weren't tried can be lower, as the film itself can trap further carriers. A bond is any contact within 0.45 Å of the covalent radii's sum that no third atom bridges at over 80°. Formation energies have the Fermi level at the method's own valence edge, and exchange atoms with fcc Ag. They leave out what the glass itself gained, where undoing the defect shows a gain. If the Ag held all the change, its formal valence would be the charge. An atom's spin or share is that in its Voronoi cell.", "charges_tried": ["+3", "+2", "+1", "0", "−1"], "site": "6 of 6", "place_angstrom": [7.74, 9.13, 4.41], "the_host_cells_atoms_by_number_of_bonds_in_r2scan": {"Ga": {"4": 10, "5": 4, "6": 1}, "In": {"5": 8, "6": 7}, "O": {"3": 29, "4": 31}, "Zn": {"3": 1, "4": 10, "5": 4}}, "structure_before_relaxing_made_from_the_r2scan_host": {"lattice_angstrom": [[10.852, 0.009, 0.116], [0.005, 11.096, 0.023], [0.115, 0.02, 10.898]], "positions_angstrom": {"Ga1": [1.98, 8.16, 0.97], "Ga2": [5.51, 4.21, 3.62], "Ga3": [10.78, 1.68, 2.45], "Ga4": [3.16, 4.22, 8.77], "Ga5": [2.85, 0.72, 4.8], "Ga6": [7.01, 8.14, 6.9], "Ga7": [9.15, 3.21, 10.74], "Ga8": [-0.01, 5.17, 2.72], "Ga9": [3.76, 7.09, 9.47], "Ga10": [5.55, 5.18, 7.57], "Ga11": [4.86, 7.73, 2.02], "Ga12": [4.9, 6.99, 5.09], "Ga13": [1.64, 10.48, 9.37], "Ga14": [3.97, 1.52, 7.95], "Ga15": [0.06, 2.41, 5.04], "In16": [0.74, 5.44, 10.12], "In17": [9.33, 0.13, 10.84], "In18": [3.83, 9.48, 6.91], "In19": [6.89, 8.58, 10.39], "In20": [1.81, 6.89, 6.87], "In21": [9.7, 8.4, 8.48], "In22": [9.42, 7.43, 0.89], "In23": [0.25, 2.29, 8.01], "In24": [10.63, 9.72, 3.07], "In25": [7.03, 9.74, 2.78], "In26": [8.84, 0.07, 5.67], "In27": [7.78, 1.88, 2.81], "In28": [2.65, 11.22, 1.82], "In29": [6.36, 1.34, 10.68], "In30": [6.59, 5.05, 0.94], "O31": [7.24, 0.03, 4.24], "O32": [2.4, 2.44, 8.46], "O33": [6.36, 2.83, 1.26], "O34": [9.89, 6.07, 4.13], "O35": [5.69, 9.21, 1.35], "O36": [6.45, 10.56, 9.72], "O37": [4.61, 5.48, 9.2], "O38": [4.25, 0.77, 0.54], "O39": [7.52, 0.29, 1.38], "O40": [4.84, 8.38, 10.06], "O41": [3.23, 7.75, 5.34], "O42": [2.32, 6.85, 10.66], "O43": [8.4, 1.73, 9.76], "O44": [2.53, 4.11, 10.57], "O45": [-0.14, 0.96, 6.41], "O46": [4.26, 1.05, 6.19], "O47": [8.71, 8.5, 2.8], "O48": [10.74, 3.49, 9.83], "O49": [7.59, 7.55, 8.59], "O50": [2.96, 8.03, 8.11], "O51": [9.97, 6.67, 9.68], "O52": [7.92, 4.44, 10.33], "O53": [2.38, 10.36, 5.8], "O54": [7.41, 1.24, 6.77], "O55": [4.79, 6.08, 1.21], "O56": [9.07, 9.21, 10.45], "O57": [1.63, 5.49, 5.31], "O58": [1.62, 2.02, 1.53], "O59": [10.26, 9.62, 5.09], "O60": [10.41, 0.04, 1.59], "O61": [4.02, 0.57, 3.37], "O62": [1.85, 5.41, 2.53], "O63": [0.33, 8.14, 1.71], "O64": [2.05, 2.44, 4.96], "O65": [2.31, 9.88, 11.06], "O66": [9.35, 2.55, 1.52], "O67": [4.03, 3.65, 2.54], "O68": [5.84, 9.59, 6.77], "O69": [3.09, 8.12, 2.42], "O70": [3.36, 10.88, 8.65], "O71": [6.24, 2.58, 4.07], "O72": [5.53, 6.85, 6.8], "O73": [7.85, 7.39, 5.49], "O74": [10.42, 3.55, 6.54], "O75": [10.58, 7.14, 6.85], "O76": [5.79, 7.75, 3.66], "O77": [4.19, 3.95, 7.16], "O78": [1.3, 11.23, 3.43], "O79": [8.48, 9.68, 7.24], "O80": [10.24, 5.44, 1.14], "O81": [9.61, 1.44, 4.08], "O82": [7.25, 4.56, 7.67], "O83": [7.41, 6.98, 0.69], "O84": [0.5, 0.83, 9.68], "O85": [4.46, 5.23, 4.71], "O86": [0.61, 9.52, 8.22], "O87": [7.01, 5.08, 3.0], "O88": [1.76, 5.32, 8.25], "O89": [5.48, 2.07, 8.86], "O90": [0.21, 3.41, 3.37], "Zn91": [6.93, 10.81, 7.91], "Zn92": [4.45, 10.25, 10.31], "Zn93": [3.23, 5.01, 1.14], "Zn94": [7.74, 6.73, 3.68], "Zn95": [10.51, 5.32, 5.87], "Zn96": [1.59, 2.38, 10.54], "Zn97": [7.19, 2.69, 8.01], "Zn98": [9.67, 7.8, 5.23], "Zn99": [2.2, 3.36, 3.05], "Zn100": [2.99, 4.13, 5.66], "Zn101": [5.96, 1.13, 5.34], "Zn102": [0.63, 10.22, 6.4], "Zn103": [4.82, 1.91, 2.2], "Zn104": [8.26, 5.74, 8.96], "Zn105": [2.43, 6.71, 3.83], "Ag106": [7.74, 9.13, 4.41]}}, "gap_in_hse06_ev": 2.77, "gap_in_r2scan_ev": 1.54, "levels": [{"charges": "+3/+2", "above_valence_edge_in_hse06_ev": 1.06, "below_conduction_edge_in_hse06_ev": 1.71, "above_valence_edge_in_r2scan_ev": 0.35}, {"charges": "+2/+1", "above_valence_edge_in_hse06_ev": 1.54, "below_conduction_edge_in_hse06_ev": 1.23, "above_valence_edge_in_r2scan_ev": 0.75}, {"charges": "+1/0", "above_valence_edge_in_hse06_ev": null, "below_conduction_edge_in_hse06_ev": null, "notes_on_hse06": ["Here there is no value, as a carrier is spread over the cell at charge 0."]}, {"charges": "0/−1", "above_valence_edge_in_hse06_ev": null, "below_conduction_edge_in_hse06_ev": null, "notes_on_hse06": ["Here there is no value, as a carrier is spread over the cell at charge 0 and −1."]}], "vertical_levels": [{"from_charge": "+3", "to_charge": "+2", "above_valence_edge_in_hse06_ev": 2.24, "below_conduction_edge_in_hse06_ev": 0.53}, {"from_charge": "+2", "to_charge": "+3", "above_valence_edge_in_hse06_ev": -0.25, "below_conduction_edge_in_hse06_ev": 3.02, "notes_on_hse06": ["Here it lies within the valence band."]}, {"from_charge": "+2", "to_charge": "+1", "above_valence_edge_in_hse06_ev": 2.99, "below_conduction_edge_in_hse06_ev": -0.22, "notes_on_hse06": ["Here it lies within the conduction band."]}, {"from_charge": "+1", "to_charge": "+2", "above_valence_edge_in_hse06_ev": -0.44, "below_conduction_edge_in_hse06_ev": 3.21, "notes_on_hse06": ["Here it lies within the valence band."]}], "u_by_charge_in_hse06_ev": {"+2": 0.48}, "states_in_hse06": [{"charge": "+3", "unpaired_electrons": 0, "carriers": "on or beside the defect", "lowest_of_the_charges_tried_at_fermi_levels": "below 1.06 eV", "formation_energy_in_r2scan_ev": -1.75, "correction_included_in_hse06_ev": 1.94, "bonds_of_the_added_Ag": "O at 1.93, O at 1.94, O at 1.99, O at 1.99 Å", "other_minima": [{"uncorrected_energy_over_this_in_hse06_ev": 1.18, "unpaired_electrons": 2, "carriers": "some trapped elsewhere in the film"}], "unpaired_electrons_tried_in_either_method": [0, 2], "starts": {"HSE06": 2, "r²SCAN": 19}, "largest_force_ev_per_angstrom": 0.032, "relaxed_positions_of_atoms_that_moved_over_0.15_angstrom": {"Ga3": [10.6, 1.87, 2.47], "Ga5": [3.12, 0.79, 4.94], "Ga6": [7.09, 8.3, 6.92], "Ga10": [5.5, 5.39, 7.56], "Ga12": [5.3, 7.17, 5.07], "In18": [4.08, 9.26, 7.37], "In20": [1.72, 6.74, 6.95], "In22": [9.34, 7.36, 0.77], "In24": [10.39, 9.63, 2.96], "In25": [6.89, 9.74, 2.7], "O32": [2.41, 2.54, 8.09], "O35": [5.53, 9.2, 1.15], "O40": [4.86, 8.51, 9.55], "O41": [3.39, 7.66, 5.25], "O44": [2.63, 3.95, 10.61], "O46": [4.36, 1.2, 6.22], "O47": [8.58, 8.48, 2.69], "O50": [2.8, 7.92, 8.14], "O53": [2.57, 10.21, 5.72], "O57": [1.68, 5.25, 5.52], "O58": [1.52, 1.99, 1.73], "O60": [10.37, 0.15, 1.68], "O63": [0.2, 8.14, 1.57], "O64": [1.96, 2.25, 4.96], "O66": [9.19, 2.67, 1.59], "O67": [4.02, 3.71, 2.7], "O68": [5.91, 9.76, 6.73], "O72": [5.46, 7.13, 6.9], "O73": [7.63, 7.46, 5.38], "O76": [5.74, 8.06, 3.54], "O77": [4.21, 4.12, 7.18], "O78": [1.56, 10.31, 3.15], "O82": [7.19, 4.72, 7.56], "O84": [0.66, 0.86, 9.75], "O85": [4.74, 5.47, 4.68], "O88": [1.8, 5.28, 8.4], "Zn91": [7.04, 10.93, 7.95], "Zn92": [4.54, 10.23, 10.47], "Zn94": [7.91, 6.7, 3.56], "Zn96": [1.51, 2.4, 10.7], "Zn97": [7.01, 2.86, 7.76], "Zn100": [2.6, 3.68, 6.24], "Zn105": [2.89, 5.94, 4.15], "Ag106": [2.65, 9.05, 4.12]}}, {"charge": "+2", "unpaired_electrons": 1, "carriers": "on or beside the defect", "lowest_of_the_charges_tried_at_fermi_levels": "above 1.06 eV and below 1.54 eV", "formation_energy_in_r2scan_ev": -1.4, "correction_included_in_hse06_ev": 1.1, "bonds_of_the_added_Ag": "O at 2.00, O at 2.05, O at 2.13, O at 2.16 Å", "atoms_with_most_spin": [{"atom": "Ag106", "spin": 0.48}, {"atom": "O78", "spin": 0.15, "from_the_added_atom_angstrom": 2.0, "bonds": "In at 2.00, Ag at 2.00, In at 2.09 Å"}, {"atom": "O53", "spin": 0.14, "from_the_added_atom_angstrom": 2.1, "bonds": "Ga at 1.88, Zn at 1.94, Ag at 2.13, In at 2.20 Å"}, {"atom": "O69", "spin": 0.1, "from_the_added_atom_angstrom": 2.2, "bonds": "Ga at 1.88, Ga at 1.90, Zn at 2.15, Ag at 2.16 Å"}], "unpaired_electrons_tried_in_either_method": [1], "starts": {"HSE06": 1, "r²SCAN": 15}, "largest_force_ev_per_angstrom": 0.027, "relaxed_positions_of_atoms_that_moved_over_0.15_angstrom": {"Ga3": [10.58, 1.82, 2.43], "Ga5": [3.14, 0.91, 4.99], "Ga12": [5.04, 7.06, 5.11], "In18": [3.91, 9.36, 7.18], "In22": [9.36, 7.35, 0.77], "In24": [10.39, 9.64, 2.92], "O35": [5.54, 9.19, 1.28], "O40": [4.91, 8.41, 9.75], "O41": [3.37, 7.8, 5.52], "O46": [4.41, 1.2, 6.28], "O47": [8.58, 8.51, 2.7], "O50": [2.86, 7.95, 8.21], "O53": [2.54, 10.43, 5.84], "O58": [1.49, 1.97, 1.64], "O60": [10.28, 0.15, 1.63], "O62": [1.76, 5.27, 2.44], "O63": [0.22, 8.08, 1.59], "O66": [9.18, 2.68, 1.58], "O69": [3.05, 7.85, 2.47], "O78": [1.46, 10.39, 3.1], "O85": [4.39, 5.4, 4.57], "Zn101": [6.11, 1.25, 5.42], "Zn105": [2.65, 6.24, 3.82], "Ag106": [2.6, 9.12, 4.16]}}, {"charge": "+1", "unpaired_electrons": 0, "carriers": "on or beside the defect", "lowest_of_the_charges_tried_at_fermi_levels": "above 1.54 eV", "formation_energy_in_r2scan_ev": -0.65, "correction_included_in_hse06_ev": 0.4, "bonds_of_the_added_Ag": "O at 2.22, O at 2.41, O at 2.46, O at 2.49, In at 3.22 Å", "other_minima": [{"uncorrected_energy_over_this_in_hse06_ev": 0.12, "unpaired_electrons": 0}], "unpaired_electrons_tried_in_either_method": [0, 2], "starts": {"HSE06": 2, "r²SCAN": 12}, "largest_force_ev_per_angstrom": 0.034, "relaxed_positions_of_atoms_that_moved_over_0.15_angstrom": {"Ga11": [4.97, 7.61, 1.9], "In18": [3.86, 9.68, 7.06], "O41": [3.25, 7.69, 5.2], "O69": [3.18, 8.01, 2.33], "O85": [4.5, 5.1, 4.78], "Ag106": [4.21, 9.53, 3.96]}}, {"charge": "0", "unpaired_electrons": 1, "carriers": "some spread over the cell", "bonds_of_the_added_Ag": "O at 2.23, O at 2.46, O at 2.46, O at 2.50, In at 3.09, In at 3.17 Å", "atoms_with_most_spin": [{"atom": "In28", "spin": 0.03, "from_the_added_atom_angstrom": 3.3, "bonds": "O at 2.10, O at 2.12, O at 2.12, O at 2.17, O at 2.19 Å"}], "unpaired_electrons_tried_in_either_method": [1], "starts": {"HSE06": 2, "r²SCAN": 13}, "largest_force_ev_per_angstrom": 0.031, "relaxed_positions_of_atoms_that_moved_over_0.15_angstrom": {"Ga11": [4.96, 7.62, 1.91], "In18": [3.85, 9.66, 7.04], "In25": [7.18, 9.76, 2.71], "O69": [3.18, 8.02, 2.35], "O76": [5.76, 7.6, 3.64], "O85": [4.49, 5.1, 4.78], "Ag106": [4.29, 9.55, 3.99]}}, {"charge": "−1", "unpaired_electrons": 0, "carriers": "some spread over the cell", "bonds_of_the_added_Ag": "O at 2.25, O at 2.45, O at 2.49, O at 2.54, In at 3.06, In at 3.14 Å", "unpaired_electrons_tried_in_either_method": [0], "starts": {"HSE06": 2, "r²SCAN": 13}, "largest_force_ev_per_angstrom": 0.022, "relaxed_positions_of_atoms_that_moved_over_0.15_angstrom": {"Ga11": [4.96, 7.63, 1.92], "In18": [3.84, 9.64, 7.03], "In25": [7.19, 9.77, 2.7], "O76": [5.75, 7.6, 3.65], "Ag106": [4.35, 9.57, 4.01]}}]}